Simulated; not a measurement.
{"formula": "Zr4AgAuC2", "space_group": "Amm2", "property": "plasma frequency and Fermi velocity", "method": {"name": "r²SCAN", "program": "The DFT code and BoltzTraP2 26.3.1", "known_error": "In our tests on 28 metals, its plasma frequencies missed the measured ones by 13% in the median and were mostly too high, most of all in the magnets Fe and FeSn, at 1.7 and 2.6 times the measured."}, "notes": ["BoltzTraP2 interpolated the bands from 704 irreducible k-points. The sums over the Fermi surface are at 300 K, without spin–orbit coupling. The plasma frequency is Drude's, unscreened. All electrons are taken to have one mean free path λ, which isn't calculated. Correlations that make electrons heavier are left out."], "values": {"plasma_frequency_eV": 3.08, "rms_fermi_velocity_1e5_m_per_s": 3.05, "resistivity_times_mean_free_path_1e-16_ohm_m2": 18.4, "lowest_plasma_frequency_eV": 2.64, "highest_plasma_frequency_eV": 3.58, "resistivity_times_mean_free_path_along_best_axis_1e-16_ohm_m2": 15.6, "resistivity_times_mean_free_path_along_worst_axis_1e-16_ohm_m2": 24.6}, "structure": {"cell": {"a": 4.699, "b": 3.279, "c": 17.376}, "sites": [["Zr", "2a", 0, 0, 0], ["Zr", "2a", 0, 0, 0.1835], ["Zr", "2b", 0.5, 0, 0.3929], ["Zr", "2b", 0.5, 0, 0.5779], ["Ag", "2a", 0, 0, 0.8326], ["Au", "2b", 0.5, 0, 0.7457], ["C", "2a", 0, 0, 0.5922], ["C", "2b", 0.5, 0, 0.9843]], "relaxed_in": "r²SCAN", "starting_structure": "a calculated one from the Open Quantum Materials Database"}, "ground_state": {"method": "r²SCAN", "program": "dft", "energy_above_hull_meV_per_atom": 17, "magnetic_order": "none"}, "notes_on_the_results": {"notes": ["The plasma frequency is 3.58 eV along b, 2.96 along a and 2.64 along c, with a root mean square of 3.08. On their own k-mesh, these sums have 0.66 states per eV and atom at the Fermi level.", "The resistivity times λ is 15.6 × 10⁻¹⁶ Ω m² along b, 17.0 along a and 24.6 along c, with a harmonic mean of 18.4."]}, "run_times": {"this_property": ["r²SCAN single point with band energies (8 atoms, 336 k-points, bands at 108 k-points): 22 s on 4 vCPUs (AMD EPYC).", "r²SCAN single point with band energies, 4 runs (8 atoms, 336 k-points): from 13 s (bands at 275 k-points) to 19 s (bands at 704 k-points) on 16 vCPUs (AMD EPYC), summing to 68 s.", "BoltzTraP2, band interpolation and Boltzmann transport, 3 runs (8 atoms, 6 bands): from 4 s (704 irreducible k-points) to 5 s (275 irreducible k-points) on 4 vCPUs (AMD EPYC), summing to 14 s.", "Together these used 21 vCPU-minutes."]}}